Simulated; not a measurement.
{"formula": "Lu2(CN2)3", "space_group": "R32", "property": "relaxed structure and formation energy", "method": {"name": "r²SCAN", "program": "dft", "known_error": "On compounds other than oxides and halides in our tests, it missed measured formation enthalpies by 0.06 eV per atom and volumes by 1.6% on average. Its competing phases and elements may have used any of our builds. Put on one zero, their energies agreed within 0.13 meV per atom in nine of ten, but about one magnetic run in fifty ended in another state."}, "notes": ["A learned potential took the relaxation's first steps, and DFT finished it. No distortion of lower symmetry was looked for, except any that an order of spins or orbitals brings, so the crystal may be unstable against one.", "The hull is built from a list of measured and predicted phases of these elements, in the same method. Most of those were relaxed by a learned potential and then loosely by DFT, which in a few left the potential's cell as it was.", "The formation energy is relative to hcp Lu (ferromagnetic in r²SCAN, unlike the real metal; the moments lower that metal by about 25 meV per Lu atom), graphite and N₂ molecules.", "A real form can lie above another if it is made at high pressure or temperature. DFT can also misrank two forms, as r²SCAN puts rutile above anatase, and hcp Co above bcc.", "The gap in r²SCAN is typically 20 to 30% too narrow, by our tests."], "structure": {"cell": {"a": 6.223, "c": 14.921}, "sites": [["Lu", "6c", 0, 0, 0.173], ["C", "9d", 0.2865, 0, 0], ["N", "18f", 0.0059, 0.4287, 0.5915]], "relaxed_in": "r²SCAN", "before_relaxation": {"source": "a calculated one from the Materials Project", "space_group": "R32", "cell": {"a": 6.235, "c": 15.008}, "sites": [["Lu", "6c", 0, 0, 0.1722], ["C", "9d", 0.2894, 0, 0], ["N", "18f", 0.0046, 0.4237, 0.5907]]}}, "values": {"formation_energy_eV_per_atom": -0.869, "energy_above_hull_meV_per_atom": 47, "cohesive_energy_eV_per_atom": 6.35, "band_gap_eV": 4.05, "gap_is_direct": false, "least_direct_gap_eV": 4.11, "density_g_per_cm3": 4.68, "volume_Å3_per_atom": 15.16, "magnetic_order": "none", "dimensions_of_bonding": 3, "is_polar": false, "nearest_neighbours_Å": {"C–N": 1.22, "Lu–N": 2.27}, "neighbours": {"Lu": "6 N (3 at 2.27 and 3 at 2.34 Å) [LuN₆ trigonal prism]", "C": "2 N at 1.22 Å (178° apart)", "N": "1 C at 1.22 Å and 2 Lu at 2.27 and 2.34 Å"}, "shortest_distances_of_other_pairs_Å": {"Lu–Lu": 3.6}, "lowest_mixture_of_other_formulas": [{"formula": "N2", "space_group": "Pa-3", "share_of_atoms": 0.364, "formation_energy_eV_per_atom": -0.016, "structure_is_from": "the Materials Project"}, {"formula": "LuN", "space_group": "Fm-3m", "share_of_atoms": 0.364, "formation_energy_eV_per_atom": -2.068, "structure_is_from": "the Materials Project"}, {"formula": "C", "share_of_atoms": 0.273}], "energy_above_that_mixture_meV_per_atom": -111}, "measured": ["Measured: volume 15.16 Å³/atom (293 K, diffraction)."], "notes_on_the_results": {"notes": ["Through its 6 N, Lu shares edges with 3 Lu. That count leaves out C.", "The crystal lies 47 meV per atom above another structure of this formula, a measured one (COD 4306067) in space group R-3c. That structure has a formation energy of −0.916 eV per atom and 15.2 Å³ per atom, and is listed with 22 atoms in its primitive cell. On its own mesh of k-points, that structure's gap is 4.5 eV in r²SCAN.", "The relaxed crystal is itself among the listed phases, one from the Materials Project, and the Materials Project or the COD lists a sample in its space group.", "No moments survive from a start with parallel spins.", "The band gap is indirect, from a point near k = (0, 0, 0.32) to a point near k = (0.33, 0, 0.33). The least direct gap lies at a point near k = (0, 0, 0.29). Here k is in the reciprocal axes of the conventional cell."]}, "run_times": {"relaxation_and_ground_state": ["r²SCAN single point, 2 runs (11 atoms): 10 s (4×4×4 k-mesh, spin-polarised) and 14 s (6×6×6 k-mesh) on 4 vCPUs (Intel Xeon 6975P-C).", "r²SCAN relaxation (11 atoms, 4×4×4 k-mesh, 5 steps): 11 s on 4 vCPUs (Intel Xeon 6975P-C).", "r²SCAN single point with band energies (11 atoms, 4×4×4 k-mesh, bands at 62 k-points): 13 s on 4 vCPUs (AMD EPYC).", "r²SCAN single point with band energies, 2 runs (11 atoms, 4×4×4 k-mesh): 12 s (bands at 29 k-points) and 12 s (bands at 21 k-points) on 4 vCPUs (AMD EPYC).", "Together these used 4.8 vCPU-minutes."]}}